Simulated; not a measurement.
{"film": "amorphous Ga–Zn oxide (Ga:Zn = 1:5)", "defect": "two H in an oxygen vacancy", "method": "Plane-wave PAW DFT in VASP 6.6.1, with the potentials In_d, Ga_d_GW, Zn, O and H, at 450 eV, in a periodic amorphous cell of about 72 metal atoms, made self-consistent at the one k-point (¼, ¼, ¼). Each run begins with a rough one in PBEsol, which in a charged cell gives a BRMIX warning, as it starts from neutral atoms. Every run is a single point at a structure that r²SCAN relaxed in our DFT code, in a cell that a learned potential had quenched. A defect's structure is a minimum from a search about one site. It needn't be the lowest there, nor its charge the stable one. The cell has one defect for about 100 O, and a uniform background cancels any charge. Its O are matched to the perfect film's by the least movement, which also names any vacant site, and a distance from the defect is from the nearest of that site and its H. r²SCAN and LAK are meta-GGAs, and HSE06 is a screened hybrid. A shift is a core electron's binding energy, as XPS sees it, less its element's mean in the perfect cell. An initial-state shift has no hole, and is that of the depth of r²SCAN's 1s level, for the metals too. A shift with the hole comes from the cost in total energy of taking an electron from one atom's O 1s, In 3d, Ga 2p or Zn 2p shell and out of the cell, while the valence electrons relax, without spin, and the atoms and the other core electrons are held. That cost less the 1s level's depth is set against its mean over eight O, or two atoms of that metal, drawn at random from the perfect cell, and the difference is added to the initial-state shift. A defect's cell is aligned with the perfect one on the levels of the half of the atoms that lie furthest from the defect. The atoms described are any hydroxyl's O, the nearest metal to any H on metal and, where electrons are trapped, the nearby metal or pair of metals whose spheres gain most s electrons in r²SCAN. Beside an H, those must also match the metals that hold the electrons in our DFT code. If that leaves no O or no metal, the most changed one is added, which is that within 4 Å whose 1s level the defect moves most, up or down. In, Ga and Zn count as bonded to O within 2.65, 2.35 and 2.5 Å, and to H within 2.45, 2.2 and 2.25, and H to O within 1.3.", "film's_making": "The film is modelled by 7 cubic, periodic and stoichiometric cells of 150 atoms, with no surface and no hydrogen of their own. A learned potential cooled each from a melt, at 30 K/ps from 1,900 to 700 K, at no pressure. Most compositions were cooled more slowly, but those like this one then tend to crystallise. 1 more of this film's cells was dropped for beginning to crystallise. r²SCAN relaxed the cells to zero pressure, though a cube keeps a shear stress of about 1 GPa, and aged them: it put a vacancy (neutral, and +2) or a proton at each O, or a hydride beside each metal atom, relaxed, undid that and relaxed again, and kept any form that was over 0.04 eV lower with no O–O or metal–metal bond. A wider search can still find lower ones. A sputtered or ALD film isn't made so, and its structure may differ.", "known_errors": "An initial-state shift can have the wrong sign beside a defect: in our first 450 or so defects, r²SCAN's hole added 0.4 to 1.0 eV at a hydroxyl, and took 0.3 to 1.0 eV from a metal with trapped electrons, 0.2 ± 0.1 from a hydride's metal and 0.1 ± 0.2 from an O beside a vacancy. Beside a charged defect that was alone, with no free carriers, the shifts would be roughly 0.2 eV higher for each positive charge and lower for each negative one, which can be 100% of them, and that isn't added. The few drawn atoms leave the zero of the shifts with a hole unsure by about 0.04 eV, or 8% of a shift of 0.5 eV. In five defects' cells, a cutoff of 600 eV or four k-points moved r²SCAN's shifts by at most 0.01 eV, or 2% of their mean size. Between gases, such shifts were within about 5% of those of PySCF with all electrons, though each metal had only two or three gases. No larger cell was tried, and no second code has repeated a film.", "lab_check": "Against hydroxyls' measured O 1s shifts in eight crystalline hydroxides and oxyhydroxides, r²SCAN's were 14% (0.16 eV) off on average, mostly too small, which passes our bar of 25%. LAK's and HSE06's were 12% off. In amorphous InGaZnO₄, ZnGa₂O₄ and ZnAl₂O₄, seven separations of O 1s from a metal's line, less the same in that metal's own oxide, were 92% (0.23 eV) off in r²SCAN, which misses that bar, though the sources themselves scatter by 0.1 to 0.3 eV. The shifts of metal–metal bonds in GaSe and InSe had the right sign and were 33% too small, but are too few for a test. No shift at a vacancy or a hydride was checked.", "series": "XPS shifts: pairs of H in oxygen vacancies in amorphous Ga–Zn oxide (Ga:Zn = 1:5)", "cell": {"name": "cell 2, site 108", "atoms_with_no_defect": "Ga12 Zn60 O78", "side_Å": 12.43, "film's_density_g/cm³": 5.27}, "charge": "0", "hydrogen_is": "two H on metals", "metals_about_the_vacant_site_in_the_perfect_film": "Zn4", "atoms_within_4_Å_of_the_defect_or_described_below,_by_their_numbers_in_this_cell,_xyz_in_Å": "the vacant site: -1.00 -2.09 -1.10; H 149: 0.00 0.00 0.00; H 150: -0.74 -2.21 -1.35; Zn 69: 0.56 -1.33 -0.94; Zn 68: 0.01 1.64 -0.26; Zn 16: -1.69 -3.61 -1.80; Zn 27: 1.29 -0.51 1.58; O 117: 1.71 -2.03 0.48; O 108: -2.75 -4.06 -0.18; Zn 20: -1.58 -3.51 1.24; O 77: -2.48 -2.88 -3.45; O 127: -1.86 1.90 -0.90; O 123: -0.04 -0.07 2.81; Zn 43: -1.86 -1.02 -3.71; O 93: 2.18 -0.77 -1.90; O 105: 1.24 2.22 -1.57; O 81: -0.66 -5.23 -1.95; O 130: -0.29 2.86 1.24; O 132: 0.08 -1.32 -4.27; O 107: 2.82 0.62 1.50; Zn 17: -1.79 -0.69 2.72; O 100: -4.34 -1.69 -1.51; Zn 53: 1.82 -1.85 -3.58; Zn 39: -0.11 1.88 2.89; Ga 11: -3.19 1.30 0.22; O 146: 0.03 -4.47 1.27; Ga 9: 2.54 1.06 -2.21; O 94: -3.17 0.10 1.57; O 90: 1.82 -3.84 -3.25; Zn 14: 0.40 -5.54 -0.32; Zn 63: -4.51 -3.16 -0.36; O 148: -1.41 0.82 -3.52; Zn 52: 3.51 -1.61 -0.35; Zn 56: 0.57 -5.29 -3.50", "atoms": [{"line": "O 1s of atom 123", "is": "the most changed O within 4 Å", "neighbours_(and_how_many_O_each_metal_has)": "Zn at 1.86 Å (4 O), Zn at 1.87 Å (3 O), Zn at 1.95 Å (4 O)", "from_the_defect_Å": 2.81, "in_the_perfect_film": "Zn at 1.92 Å (3 O), Zn at 1.95 Å (4 O), Zn at 2.01 Å (4 O), Zn at 2.20 Å (4 O)", "moved_from_there_Å": 1.08, "initial-state_shift_in_r²SCAN_eV": -0.47, "of_which_the_change_from_the_perfect_film_eV": -0.94, "shift_with_the_hole_eV": {"r²SCAN": -0.48, "LAK": -0.48, "HSE06": -0.52}}, {"line": "Zn 2p of atom 68", "is": "the nearest metal to an H on metal", "neighbours": "O at 1.89, 1.95 and 1.99 Å; H at 1.66 Å; nearest metal Zn at 3.10 Å", "from_the_defect_Å": 1.66, "in_the_perfect_film": "O at 1.89, 1.95, 1.97 and 2.20 Å; nearest metal Zn at 2.83 Å", "moved_from_there_Å": 0.35, "initial-state_shift_in_r²SCAN_eV": 0.22, "of_which_the_change_from_the_perfect_film_eV": 0.05, "shift_with_the_hole_eV": {"r²SCAN": -0.09, "LAK": -0.11, "HSE06": -0.15}}, {"line": "Zn 2p of atom 69", "is": "the nearest metal to an H on metal", "neighbours": "O at 1.96 and 1.96 Å; H at 1.62 and 1.72 Å; nearest metal Zn at 2.75 Å", "from_the_defect_Å": 1.62, "in_the_perfect_film": "O at 1.82, 1.92 and 1.93 Å; nearest metal Zn at 2.90 Å", "moved_from_there_Å": 0.32, "initial-state_shift_in_r²SCAN_eV": 1.17, "of_which_the_change_from_the_perfect_film_eV": 0.06, "shift_with_the_hole_eV": {"r²SCAN": 0.6, "LAK": 0.56, "HSE06": 0.57}}], "other_atoms_within_4_Å": {"columns": "the atom (and its neighbours), its distance from the defect in Å, its initial-state shift in r²SCAN, and the change in that from the perfect film, in eV", "rows": ["Zn 16 (3 O and 1 H, was 4 O) 1.75 0.69 0.67", "Zn 27 (3 O and 1 H, was 3 O) 2.11 0.13 -0.41", "O 117 (Zn4) 2.70 -0.10 -0.44", "O 108 (Zn4) 2.79 0.55 0.38", "Zn 20 (3 O, was 4 O) 2.79 0.86 0.63", "O 77 (GaZn3) 2.80 0.80 0.26", "O 127 (Ga2Zn) 2.81 0.12 -0.09", "Zn 43 (4 O) 2.88 0.80 0.57", "O 93 (GaZn3) 2.99 0.12 -0.27", "O 105 (GaZn2) 2.99 -0.47 -0.08", "O 81 (Zn4) 3.08 0.12 0.02", "O 130 (Zn4) 3.13 -0.07 0.13", "O 132 (Zn4) 3.16 -0.38 -0.02", "O 107 (Zn3) 3.25 -0.62 -0.12", "Zn 17 (4 O) 3.33 -0.14 -0.38", "O 100 (Zn3) 3.39 -0.83 0.11", "Zn 53 (4 O) 3.42 -0.24 -0.04", "Zn 39 (4 O) 3.45 -0.75 -0.40", "Ga 11 (4 O) 3.45 0.28 0.03", "O 146 (Zn4) 3.51 0.12 0.12", "Ga 9 (4 O) 3.52 -0.40 0.03", "O 94 (GaZn2) 3.54 -0.10 0.05", "O 90 (Zn4) 3.58 -0.24 -0.04", "Zn 14 (4 O) 3.66 -0.09 -0.04", "Zn 63 (4 O) 3.74 -0.42 0.10", "O 148 (GaZn2) 3.79 -0.13 0.23", "Zn 52 (5 O) 3.87 -0.38 -0.13", "Zn 56 (4 O) 3.97 -0.46 0.00"]}, "initial-state_shifts_in_r²SCAN_of_the_cell's_77_O": {"mean_change_from_the_perfect_film_of_the_16_within_4_Å_eV": -0.04, "greatest_eV": {"here": 0.8, "at_the_same_sites_in_the_perfect_film": 0.72}, "number_over_+0.8_eV": {"here": 0, "at_the_same_sites_in_the_perfect_film": 0}}, "mean_seconds_for_one_hole_on_16_vCPUs,_with_the_last_two_starting_from_r²SCAN's_orbitals": {"the start in PBEsol": 264, "r²SCAN": 240, "LAK": 292, "HSE06": 2014}, "run_times": ["r²SCAN ground state, with core levels and field gradients, in VASP, 2 runs (150 to 151 atoms): 541 to 947 s each on 16 vCPUs (AMD EPYC).", "single points with a core hole in r²SCAN, then LAK, then HSE06, in VASP, 3 runs (151 atoms): 2,571 to 3,022 s each on 16 vCPUs (AMD EPYC).", "LAK ground state, with core levels and field gradients, in VASP (151 atoms): 443 s on 16 vCPUs (Intel Xeon).", "HSE06 ground state, with core levels and field gradients, in VASP (151 atoms): 2,691 s on 16 vCPUs (AMD EPYC)."]}